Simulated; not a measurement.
{"series": "A molecule breaks one of a surface atom's bonds (the etchant: HX; the proton's relay: none; the surface: Ge(110), with one H on each top Ge atom; the site: 1; the bond: to *GeH (a chain bond); the atom's end groups: X; the atom's bonds to the solid: 3)", "what_changes": "the halogen X", "about": "These values are gathered from the members' own records, and the series may have further members that aren't given here. A pair of members is compared in the methods that have both. The methods disagree on it if two put it in opposite orders, each by more than any stated margin, and it's otherwise too close to tell if one is within that margin. Signs are counted likewise. A percentage is null where the mean size is within the margin. Agreement between methods doesn't show that they're right.", "quantities": [{"quantity": "the adsorption energy, in eV", "methods_and_checks": [{"for": ["F"], "about": "Plane-wave PAW DFT on slabs in VASP 6.6.1, with no zero-point terms. A learned potential proposed the structures, r²SCAN+rVV10 converged them, and any other method is a single point on those. Where 17 saddles from the same search were set against experiments, mostly for small molecules on silicon and metals, r²SCAN+rVV10's energy from the gas was off by 0.38 eV on average (70% of their mean size), and too low in 16. Against seven measured activation energies of eliminations from silanes, halodisilanes and germanes in the gas, r²SCAN+rVV10 with zero-point terms was off by 0.18 eV on average (8%), and missed our mark on the changes between like reactions (0.28 eV off, or about 100% of their mean size). On those molecules ωB97M-V (7%) and CCSD(T) (5%) met our marks. The highest step of one atom's removal didn't predict the measured activation energies of eight whole etches of Si and SiO₂, and missed our mark. Three of those, all by halogens or their atoms, had a stage for which no path to a stable product was found, and the other five were off by 0.8 eV on average (about 80%). These checks, and any counts of repeated searches, are from calculations in our DFT code, another code. The quickest 26 of 28 steps that were searched afresh in both codes had the same sort of outcome, though in one a search found only a part of the path. Their r²SCAN+rVV10 barriers and other energies differed by a mean 0.018 eV (under 2%), and by at most 0.05 eV but for two reaction energies (0.13 and 0.28 eV), whose searches probably found different products. The other 2 weren't compared. RPBE has no dispersion term, so can put a state that dispersion binds, as it does a large adsorbed molecule, far too high. The methods' agreement is therefore also counted without it. A value “on a cluster” is a hybrid's on the slab, corrected to the named method on a cluster that is cut from it, and so isn't independent of that hybrid's."}, {"for": ["Br", "I"], "about": "Plane-wave PAW DFT on slabs in VASP 6.6.1, with no zero-point terms. A learned potential proposed the structures, r²SCAN+rVV10 converged them, and any other method is a single point on those. Where 17 saddles from the same search were set against experiments, mostly for small molecules on silicon and metals, r²SCAN+rVV10's energy from the gas was off by 0.38 eV on average (70% of their mean size), and too low in 16. Against seven measured activation energies of eliminations from silanes, halodisilanes and germanes in the gas, r²SCAN+rVV10 with zero-point terms was off by 0.18 eV on average (8%), and missed our mark on the changes between like reactions (0.28 eV off, or about 100% of their mean size). On those molecules ωB97M-V (7%) and CCSD(T) (5%) met our marks. The highest step of one atom's removal didn't predict the measured activation energies of eight whole etches of Si and SiO₂, and missed our mark. Three of those, all by halogens or their atoms, had a stage for which no path to a stable product was found, and the other five were off by 0.8 eV on average (about 80%). These checks, and any counts of repeated searches, are from calculations in our DFT code, another code. The quickest 26 of 28 steps that were searched afresh in both codes had the same sort of outcome, though in one a search found only a part of the path. Their r²SCAN+rVV10 barriers and other energies differed by a mean 0.018 eV (under 2%), and by at most 0.05 eV but for two reaction energies (0.13 and 0.28 eV), whose searches probably found different products. The other 2 weren't compared. RPBE has no dispersion term, so can put a state that dispersion binds, as it does a large adsorbed molecule, far too high. The methods' agreement is therefore also counted without it."}], "members": [{"member": "F", "r²SCAN+rVV10": -0.45, "HSE06-D3(BJ)": -0.41, "rev-vdW-DF2": -0.42, "RPBE": -0.22, "ωB97M-V on a cluster": -0.41}, {"member": "Br", "r²SCAN+rVV10": -0.25, "HSE06-D3(BJ)": -0.3, "rev-vdW-DF2": -0.26, "RPBE": -0.02}, {"member": "I", "r²SCAN+rVV10": -0.24, "HSE06-D3(BJ)": -0.34, "rev-vdW-DF2": -0.27, "RPBE": 0.01}], "agreement": {"margin": 0.03, "all methods but RPBE and ωB97M-V on a cluster": {"on_each_member's_sign": {"agree": 3, "disagree": 0}, "on_each_pair's_order": {"agree": 2, "disagree": 0, "too_close_to_tell": 1}}, "all methods": {"on_each_member's_sign": {"agree": 1, "disagree": 0, "too_close_to_tell": 2}, "on_each_pair's_order": {"agree": 2, "disagree": 0, "too_close_to_tell": 1}}, "HSE06-D3(BJ) against r²SCAN+rVV10": {"on_each_member's_sign": {"agree": 3, "disagree": 0}, "on_each_pair's_order": {"agree": 2, "disagree": 0, "too_close_to_tell": 1}, "mean_difference": -0.0367, "mean_absolute_difference_as_percent_of_the_mean_size": 20.2, "mean_absolute_difference_in_changes_between_members_as_percent_of_their_mean_size": 66.7}, "rev-vdW-DF2 against r²SCAN+rVV10": {"on_each_member's_sign": {"agree": 3, "disagree": 0}, "on_each_pair's_order": {"agree": 2, "disagree": 0, "too_close_to_tell": 1}, "mean_difference": -0.00333, "mean_absolute_difference_as_percent_of_the_mean_size": 7.4, "mean_absolute_difference_in_changes_between_members_as_percent_of_their_mean_size": 28.6}, "RPBE against r²SCAN+rVV10": {"on_each_member's_sign": {"agree": 1, "disagree": 0, "too_close_to_tell": 2}, "on_each_pair's_order": {"agree": 2, "disagree": 0, "too_close_to_tell": 1}, "mean_difference": 0.237, "mean_absolute_difference_as_percent_of_the_mean_size": 75.5, "mean_absolute_difference_in_changes_between_members_as_percent_of_their_mean_size": 9.5}}}, {"quantity": "the reaction energy, in eV", "methods_and_checks": [{"for": ["F"], "about": "Plane-wave PAW DFT on slabs in VASP 6.6.1, with no zero-point terms. A learned potential proposed the structures, r²SCAN+rVV10 converged them, and any other method is a single point on those. Where 17 saddles from the same search were set against experiments, mostly for small molecules on silicon and metals, r²SCAN+rVV10's energy from the gas was off by 0.38 eV on average (70% of their mean size), and too low in 16. Against seven measured activation energies of eliminations from silanes, halodisilanes and germanes in the gas, r²SCAN+rVV10 with zero-point terms was off by 0.18 eV on average (8%), and missed our mark on the changes between like reactions (0.28 eV off, or about 100% of their mean size). On those molecules ωB97M-V (7%) and CCSD(T) (5%) met our marks. The highest step of one atom's removal didn't predict the measured activation energies of eight whole etches of Si and SiO₂, and missed our mark. Three of those, all by halogens or their atoms, had a stage for which no path to a stable product was found, and the other five were off by 0.8 eV on average (about 80%). These checks, and any counts of repeated searches, are from calculations in our DFT code, another code. The quickest 26 of 28 steps that were searched afresh in both codes had the same sort of outcome, though in one a search found only a part of the path. Their r²SCAN+rVV10 barriers and other energies differed by a mean 0.018 eV (under 2%), and by at most 0.05 eV but for two reaction energies (0.13 and 0.28 eV), whose searches probably found different products. The other 2 weren't compared. RPBE has no dispersion term, so can put a state that dispersion binds, as it does a large adsorbed molecule, far too high. The methods' agreement is therefore also counted without it. A value “on a cluster” is a hybrid's on the slab, corrected to the named method on a cluster that is cut from it, and so isn't independent of that hybrid's."}, {"for": ["Cl", "Br", "I"], "about": "Plane-wave PAW DFT on slabs in VASP 6.6.1, with no zero-point terms. A learned potential proposed the structures, r²SCAN+rVV10 converged them, and any other method is a single point on those. Where 17 saddles from the same search were set against experiments, mostly for small molecules on silicon and metals, r²SCAN+rVV10's energy from the gas was off by 0.38 eV on average (70% of their mean size), and too low in 16. Against seven measured activation energies of eliminations from silanes, halodisilanes and germanes in the gas, r²SCAN+rVV10 with zero-point terms was off by 0.18 eV on average (8%), and missed our mark on the changes between like reactions (0.28 eV off, or about 100% of their mean size). On those molecules ωB97M-V (7%) and CCSD(T) (5%) met our marks. The highest step of one atom's removal didn't predict the measured activation energies of eight whole etches of Si and SiO₂, and missed our mark. Three of those, all by halogens or their atoms, had a stage for which no path to a stable product was found, and the other five were off by 0.8 eV on average (about 80%). These checks, and any counts of repeated searches, are from calculations in our DFT code, another code. The quickest 26 of 28 steps that were searched afresh in both codes had the same sort of outcome, though in one a search found only a part of the path. Their r²SCAN+rVV10 barriers and other energies differed by a mean 0.018 eV (under 2%), and by at most 0.05 eV but for two reaction energies (0.13 and 0.28 eV), whose searches probably found different products. The other 2 weren't compared. RPBE has no dispersion term, so can put a state that dispersion binds, as it does a large adsorbed molecule, far too high. The methods' agreement is therefore also counted without it."}], "members": [{"member": "F", "r²SCAN+rVV10": 0.36, "HSE06-D3(BJ)": 0.56, "rev-vdW-DF2": 0.47, "RPBE": 0.96, "ωB97M-V on a cluster": 0.4}, {"member": "Cl", "r²SCAN+rVV10": 1.01, "HSE06-D3(BJ)": 1.02, "rev-vdW-DF2": 1.02, "RPBE": 1.66}, {"member": "Br", "r²SCAN+rVV10": 1.09, "HSE06-D3(BJ)": 1.04, "rev-vdW-DF2": 1.02, "RPBE": 1.65}, {"member": "I", "r²SCAN+rVV10": 1.31, "HSE06-D3(BJ)": 1.18, "rev-vdW-DF2": 1.14, "RPBE": 1.76}], "agreement": {"margin": 0.03, "all methods but RPBE and ωB97M-V on a cluster": {"on_each_member's_sign": {"agree": 4, "disagree": 0}, "on_each_pair's_order": {"agree": 5, "disagree": 0, "too_close_to_tell": 1}}, "all methods": {"on_each_member's_sign": {"agree": 4, "disagree": 0}, "on_each_pair's_order": {"agree": 5, "disagree": 0, "too_close_to_tell": 1}}, "HSE06-D3(BJ) against r²SCAN+rVV10": {"on_each_member's_sign": {"agree": 4, "disagree": 0}, "on_each_pair's_order": {"agree": 5, "disagree": 0, "too_close_to_tell": 1}, "mean_difference": 0.0075, "mean_absolute_difference_as_percent_of_the_mean_size": 10.3, "mean_absolute_difference_in_changes_between_members_as_percent_of_their_mean_size": 35.8}, "rev-vdW-DF2 against r²SCAN+rVV10": {"on_each_member's_sign": {"agree": 4, "disagree": 0}, "on_each_pair's_order": {"agree": 5, "disagree": 0, "too_close_to_tell": 1}, "mean_difference": -0.03, "mean_absolute_difference_as_percent_of_the_mean_size": 9.5, "mean_absolute_difference_in_changes_between_members_as_percent_of_their_mean_size": 31.4}, "RPBE against r²SCAN+rVV10": {"on_each_member's_sign": {"agree": 4, "disagree": 0}, "on_each_pair's_order": {"agree": 5, "disagree": 0, "too_close_to_tell": 1}, "mean_difference": 0.565, "mean_absolute_difference_as_percent_of_the_mean_size": 59.9, "mean_absolute_difference_in_changes_between_members_as_percent_of_their_mean_size": 21.8}}}]}